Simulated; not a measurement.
{"formula": "C8H10F2N6O3", "space_group": "P-1", "property": "band gap", "method": {"name": "HSE06, without phonons or spin–orbit coupling, but for the values that name the coupling", "program": "dft", "known_error": ""}, "notes": ["Coordinates of k are in the reciprocal axes of the conventional cell."], "values": {"band_gap_eV": 3.96, "gap_type": "indirect", "valence_top_at": "zone-boundary point k = (0, 0, 0.5)", "conduction_bottom_at": "zone-boundary point k = (0.5, 0, 0)", "least_direct_gap_eV": 4.05, "least_direct_gap_at": "zone-boundary point k = (0.5, 0, 0.5)", "band_gap_with_spin_orbit_eV": 3.96}, "structure": {"cell": {"a": 5.351, "b": 8.352, "c": 11.707, "alpha": 86.88, "beta": 83.55, "gamma": 76.83}, "sites": [["C", "2i", 0.0866, 0.4298, 0.2158], ["C", "2i", 0.1225, 0.058, 0.8756], ["C", "2i", 0.1262, 0.8385, 0.1329], ["C", "2i", 0.1414, 0.004, 0.2946], ["C", "2i", 0.1637, 0.4767, 0.803], ["C", "2i", 0.1705, 0.3301, 0.6387], ["C", "2i", 0.2021, 0.462, 0.3058], ["C", "2i", 0.2174, 0.932, 0.8027], ["H", "2i", 0.1562, 0.6114, 0.4477], ["H", "2i", 0.1971, 0.5941, 0.9483], ["H", "2i", 0.205, 0.1129, 0.438], ["H", "2i", 0.2243, 0.7548, 0.6107], ["H", "2i", 0.3952, 0.4006, 0.3242], ["H", "2i", 0.4058, 0.853, 0.8121], ["H", "2i", 0.4227, 0.7995, 0.237], ["H", "2i", 0.4482, 0.7141, 0.5106], ["H", "2i", 0.4465, 0.9444, 0.3915], ["H", "2i", 0.4512, 0.4267, 0.9065], ["O", "2i", 0.2326, 0.7211, 0.0711], ["O", "2i", 0.2813, 0.222, 0.5673], ["O", "2i", 0.3087, 0.6708, 0.5531], ["N", "2i", 0.0715, 0.5808, 0.3785], ["N", "2i", 0.089, 0.8992, 0.7168], ["N", "2i", 0.2476, 0.8788, 0.222], ["N", "2i", 0.2808, 0.0284, 0.3771], ["N", "2i", 0.28, 0.5045, 0.8916], ["N", "2i", 0.2836, 0.3577, 0.7303], ["F", "2i", 0.2079, 0.317, 0.1386], ["F", "2i", 0.2608, 0.091, 0.9566]], "relaxed_in": "r²SCAN+rVV10", "starting_structure": "a measured one from the Crystallography Open Database"}, "ground_state": {"method": "r²SCAN+rVV10", "program": "dft", "energy_above_hull_meV_per_atom": 174, "band_gap_eV": 3.1, "magnetic_order": "none"}, "notes_on_the_results": {"notes": ["Spin–orbit coupling doesn't change the gap in r²SCAN on this structure, and so is taken not to change HSE06's.", "The remaining notes are on the crystal's structure and ground state.", "Its volume ends 6% smaller than in the measured structure from which it began. The calculation leaves out thermal and zero-point expansion."]}, "run_times": {"this_property": ["HSE06 single point with band energies (58 atoms, 16 k-points, bands at 4 k-points): 25 s on 32 vCPUs (Intel Xeon).", "r²SCAN single point, 2 runs (58 atoms): 5 s (24 k-points) and 12 s (96 k-points) on 16 vCPUs (AMD EPYC).", "r²SCAN single point with band energies, 3 runs (58 atoms, 24 k-points): from 8 s (bands at 30 k-points) to 23 s (bands at 80 k-points) on 16 vCPUs, summing to 42 s.", "r²SCAN+SOC single point with band energies (58 atoms, 24 k-points, with a search for the band edges over many further k-points): 16 s on 16 vCPUs (AMD EPYC).", "Together these used 33 vCPU-minutes.", "Of these, the runs added for a study of the band edges with spin–orbit coupling (methods run: r²SCAN, r²SCAN+SOC) used 20 vCPU-minutes.", "A calculation may also rest on runs that weren't added for it."]}}